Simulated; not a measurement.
{"material": "amorphous AlScO₃ on 4H-SiC", "family": "amorphous insulators on GaN and silicon carbide", "design": {"channel": "4H-SiC", "host": "Al", "guest": "Sc", "share": 0.5, "nitrogen": 0}, "what": "one periodic stack of amorphous AlScO₃ and 4H-SiC(0001), with two interfaces", "formula": "Al21Sc21C120H24O75Si120", "method": "Quenched from the melt with the learned potential PET-MAD, and partly relaxed in r²SCAN with the channel's inner planes held. The barriers use this stack's line-up, HSE06 edges for the channel, and dielectric-dependent PBE0 edges for the vibrating glass. The channel is two mirrored halves, whose backs are capped with hydrogen and face each other across a gap.", "check_against_measurements": {"summary": "Barriers for holes were compared with 18 photoemission values from three groups, mostly of simple oxides on GaN. A change of insulator within one group's values was 0.63 eV off, against 1.03 eV for predicting no change, but among the metal oxides alone it was hardly better than predicting no change. Barriers for electrons failed the same check (1.6 eV off, no better than no change), and oxynitrides, the interface's own dipole and the other properties are unchecked.", "properties": {"barrier for holes": {"bar": "missed, with an error in a change of 0.63 eV, where 0.5 was allowed and predicting no change gives 1.03", "least_change_taken_as_resolved": "0.65 eV"}}, "failed": {"barrier for electrons": "an error in a change of 1.63 eV, against a bar of 0.50 and 1.60 for predicting no change"}}, "caveats": ["The hybrid's gaps of these glasses can miss those of real films by about 2 eV either way. Silica's is 9.9 eV against a measured 8.9 (Afanas'ev and Stesmans, 2000), and MgO's barriers on GaN are 2.3 eV for holes and 0.1 for electrons, against a measured 1.2 and 2.8 (Supardan and colleagues, 2019)."], "caution": "Some of these results are doubtful; see the notes after them.", "against_photoemission": "This very pair wasn't compared. In the check's Al₂O₃ on 4H-SiC, the insulator's conduction edge over the channel's valence edge is 0.82 eV below one group's measured value, and the barrier for holes is 0.71 eV above one group's measured value. In the check's Al₂Hf₂O₇ on 4H-SiC, the insulator's conduction edge over the channel's valence edge is 0.24 eV below one group's measured value, and the barrier for holes is 1.01 eV above one group's measured value. This design may miss by another amount.", "quench_ps": 13.8, "barriers_ev": {"electrons": 1.048, "holes": 2.347}, "r2scan_gap_at_one_k_point_ev": 2.018, "largest_force_left_ev_angstrom": 0.061, "structure_from_learned_potential": {"lattice_angstrom": [[9.228, 5.328, 0.0], [-9.228, 5.328, 0.0], [0.0, 0.0, 44.39]], "sites_fractional": [["Si", 0.0005, 0.5023, 0.6185], ["Si", 0.1655, 0.8314, 0.6178], ["Si", 0.9965, 0.9981, 0.617], ["Si", 0.1614, 0.3308, 0.6186], ["Si", 0.3357, 0.6702, 0.6176], ["Si", 0.3324, 0.1654, 0.6183], ["Si", 0.5002, 0.4957, 0.6191], ["Si", 0.6676, 0.832, 0.6175], ["Si", 0.5025, 0.0015, 0.619], ["Si", 0.6666, 0.3331, 0.6165], ["Si", 0.8346, 0.6684, 0.6174], ["Si", 0.8304, 0.1672, 0.6152], ["C", 0.167, 0.6664, 0.6035], ["C", 0.3338, 0.9982, 0.6044], ["C", 0.1647, 0.1663, 0.6041], ["C", 0.3322, 0.499, 0.6052], ["C", 0.5016, 0.8352, 0.604], ["C", 0.4987, 0.3308, 0.6032], ["C", 0.6661, 0.6643, 0.6036], ["C", 0.8328, 0.0004, 0.6026], ["C", 0.6639, 0.1658, 0.6024], ["C", 0.8347, 0.5017, 0.6038], ["C", 0.0006, 0.8339, 0.603], ["C", 0.999, 0.3355, 0.6034], ["Si", 0.1666, 0.6666, 0.5608], ["Si", 0.3337, 0.9997, 0.5613], ["Si", 0.1663, 0.1668, 0.5611], ["Si", 0.3331, 0.4997, 0.5615], ["Si", 0.5002, 0.8339, 0.561], ["Si", 0.4995, 0.3328, 0.5609], ["Si", 0.6664, 0.6659, 0.561], ["Si", 0.8333, 0.9998, 0.5604], ["Si", 0.6653, 0.166, 0.5603], ["Si", 0.8338, 0.5005, 0.5609], ["Si", 0.0002, 0.8335, 0.5606], ["Si", 0.0003, 0.3343, 0.5607], ["C", 0.1667, 0.5, 0.5466], ["C", 0.3333, 0.8333, 0.5466], ["C", 0.1667, 1.0, 0.5466], ["C", 0.3333, 0.3333, 0.5466], ["C", 0.5, 0.6667, 0.5466], ["C", 0.5, 0.1667, 0.5466], ["C", 0.6667, 0.5, 0.5466], ["C", 0.8333, 0.8333, 0.5466], ["C", 0.6667, 1.0, 0.5466], ["C", 0.8333, 0.3333, 0.5466], ["C", 0.0, 0.6667, 0.5466], ["C", 0.0, 0.1667, 0.5466], ["Si", 0.1667, 0.5, 0.5039], ["Si", 0.3333, 0.8333, 0.5039], ["Si", 0.1667, 1.0, 0.5039], ["Si", 0.3333, 0.3333, 0.5039], ["Si", 0.5, 0.6667, 0.5039], ["Si", 0.5, 0.1667, 0.5039], ["Si", 0.6667, 0.5, 0.5039], ["Si", 0.8333, 0.8333, 0.5039], ["Si", 0.6667, 1.0, 0.5039], ["Si", 0.8333, 0.3333, 0.5039], ["Si", 0.0, 0.6667, 0.5039], ["Si", 0.0, 0.1667, 0.5039], ["C", 0.1667, 0.6667, 0.4897], ["C", 0.3333, 0.0, 0.4897], ["C", 0.1667, 0.1667, 0.4897], ["C", 0.3333, 0.5, 0.4897], ["C", 0.5, 0.8333, 0.4897], ["C", 0.5, 0.3333, 0.4897], ["C", 0.6667, 0.6667, 0.4897], ["C", 0.8333, 0.0, 0.4897], ["C", 0.6667, 0.1667, 0.4897], ["C", 0.8333, 0.5, 0.4897], ["C", 0.0, 0.8333, 0.4897], ["C", 0.0, 0.3333, 0.4897], ["Si", 0.1667, 0.6667, 0.4472], ["Si", 0.3333, 0.0, 0.4472], ["Si", 0.1667, 0.1667, 0.4472], ["Si", 0.3333, 0.5, 0.4472], ["Si", 0.5, 0.8333, 0.4472], ["Si", 0.5, 0.3333, 0.4472], ["Si", 0.6667, 0.6667, 0.4472], ["Si", 0.8333, 0.0, 0.4472], ["Si", 0.6667, 0.1667, 0.4472], ["Si", 0.8333, 0.5, 0.4472], ["Si", 0.0, 0.8333, 0.4472], ["Si", 0.0, 0.3333, 0.4472], ["C", 1.0, 0.5, 0.4331], ["C", 0.1667, 0.8333, 0.4331], ["C", 0.0, 0.0, 0.4331], ["C", 0.1667, 0.3333, 0.4331], ["C", 0.3333, 0.6667, 0.4331], ["C", 0.3333, 0.1667, 0.4331], ["C", 0.5, 0.5, 0.4331], ["C", 0.6667, 0.8333, 0.4331], ["C", 0.5, 1.0, 0.4331], ["C", 0.6667, 0.3333, 0.4331], ["C", 0.8333, 0.6667, 0.4331], ["C", 0.8333, 0.1667, 0.4331], ["Si", 1.0, 0.5, 0.3905], ["Si", 0.1667, 0.8333, 0.3905], ["Si", 0.0, 0.0, 0.3905], ["Si", 0.1667, 0.3333, 0.3905], ["Si", 0.3333, 0.6667, 0.3905], ["Si", 0.3333, 0.1667, 0.3905], ["Si", 0.5, 0.5, 0.3905], ["Si", 0.6667, 0.8333, 0.3905], ["Si", 0.5, 1.0, 0.3905], ["Si", 0.6667, 0.3333, 0.3905], ["Si", 0.8333, 0.6667, 0.3905], ["Si", 0.8333, 0.1667, 0.3905], ["C", 0.1667, 0.6667, 0.3763], ["C", 0.3333, 0.0, 0.3763], ["C", 0.1667, 0.1667, 0.3763], ["C", 0.3333, 0.5, 0.3763], ["C", 0.5, 0.8333, 0.3763], ["C", 0.5, 0.3333, 0.3763], ["C", 0.6667, 0.6667, 0.3763], ["C", 0.8333, 0.0, 0.3763], ["C", 0.6667, 0.1667, 0.3763], ["C", 0.8333, 0.5, 0.3763], ["C", 0.0, 0.8333, 0.3763], ["C", 0.0, 0.3333, 0.3763], ["H", 0.1667, 0.6667, 0.3522], ["H", 0.3333, 0.0, 0.3522], ["H", 0.1667, 0.1667, 0.3522], ["H", 0.3333, 0.5, 0.3522], ["H", 0.5, 0.8333, 0.3522], ["H", 0.5, 0.3333, 0.3522], ["H", 0.6667, 0.6667, 0.3522], ["H", 0.8333, 0.0, 0.3522], ["H", 0.6667, 0.1667, 0.3522], ["H", 0.8333, 0.5, 0.3522], ["H", 0.0, 0.8333, 0.3522], ["H", 0.0, 0.3333, 0.3522], ["Si", 0.9964, 0.5013, 0.9995], ["Si", 0.1656, 0.8353, 0.0073], ["Si", 0.0014, 0.0077, 0.9976], ["Si", 0.1639, 0.3369, 0.0006], ["Si", 0.3366, 0.6692, 0.0014], ["Si", 0.331, 0.1755, 0.9977], ["Si", 0.5016, 0.501, 0.0011], ["Si", 0.6657, 0.8317, 0.0], ["Si", 0.5026, 0.0014, 0.9994], ["Si", 0.658, 0.3282, 0.9982], ["Si", 0.8276, 0.6682, 0.9978], ["Si", 0.8282, 0.17, 0.9981], ["C", 0.1664, 0.668, 0.0147], ["C", 0.3331, 0.0048, 0.0122], ["C", 0.1657, 0.1703, 0.0139], ["C", 0.3331, 0.5012, 0.0146], ["C", 0.5001, 0.8353, 0.0146], ["C", 0.4976, 0.3327, 0.0144], ["C", 0.6662, 0.6677, 0.0153], ["C", 0.8327, 0.0027, 0.0125], ["C", 0.6637, 0.1679, 0.0144], ["C", 0.8284, 0.4997, 0.0119], ["C", 0.9979, 0.8357, 0.0126], ["C", 0.9966, 0.3351, 0.0141], ["Si", 0.1665, 0.6662, 0.0576], ["Si", 0.3342, 0.002, 0.0567], ["Si", 0.1666, 0.1678, 0.0563], ["Si", 0.3336, 0.5, 0.0569], ["Si", 0.5008, 0.8338, 0.0568], ["Si", 0.4997, 0.3331, 0.0566], ["Si", 0.6666, 0.6666, 0.0569], ["Si", 0.8335, 0.0011, 0.0557], ["Si", 0.6667, 0.1672, 0.0565], ["Si", 0.8314, 0.4991, 0.0556], ["Si", 0.9986, 0.8337, 0.0568], ["Si", 0.9987, 0.3329, 0.0564], ["C", 0.1667, 0.5, 0.0708], ["C", 0.3333, 0.8333, 0.0708], ["C", 0.1667, 1.0, 0.0708], ["C", 0.3333, 0.3333, 0.0708], ["C", 0.5, 0.6667, 0.0708], ["C", 0.5, 0.1667, 0.0708], ["C", 0.6667, 0.5, 0.0708], ["C", 0.8333, 0.8333, 0.0708], ["C", 0.6667, 1.0, 0.0708], ["C", 0.8333, 0.3333, 0.0708], ["C", 0.0, 0.6667, 0.0708], ["C", 0.0, 0.1667, 0.0708], ["Si", 0.1667, 0.5, 0.1134], ["Si", 0.3333, 0.8333, 0.1134], ["Si", 0.1667, 1.0, 0.1134], ["Si", 0.3333, 0.3333, 0.1134], ["Si", 0.5, 0.6667, 0.1134], ["Si", 0.5, 0.1667, 0.1134], ["Si", 0.6667, 0.5, 0.1134], ["Si", 0.8333, 0.8333, 0.1134], ["Si", 0.6667, 1.0, 0.1134], ["Si", 0.8333, 0.3333, 0.1134], ["Si", 0.0, 0.6667, 0.1134], ["Si", 0.0, 0.1667, 0.1134], ["C", 0.1667, 0.6667, 0.1277], ["C", 0.3333, 0.0, 0.1277], ["C", 0.1667, 0.1667, 0.1277], ["C", 0.3333, 0.5, 0.1277], ["C", 0.5, 0.8333, 0.1277], ["C", 0.5, 0.3333, 0.1277], ["C", 0.6667, 0.6667, 0.1277], ["C", 0.8333, 0.0, 0.1277], ["C", 0.6667, 0.1667, 0.1277], ["C", 0.8333, 0.5, 0.1277], ["C", 0.0, 0.8333, 0.1277], ["C", 0.0, 0.3333, 0.1277], ["Si", 0.1667, 0.6667, 0.1702], ["Si", 0.3333, 0.0, 0.1702], ["Si", 0.1667, 0.1667, 0.1702], ["Si", 0.3333, 0.5, 0.1702], ["Si", 0.5, 0.8333, 0.1702], ["Si", 0.5, 0.3333, 0.1702], ["Si", 0.6667, 0.6667, 0.1702], ["Si", 0.8333, 0.0, 0.1702], ["Si", 0.6667, 0.1667, 0.1702], ["Si", 0.8333, 0.5, 0.1702], ["Si", 0.0, 0.8333, 0.1702], ["Si", 0.0, 0.3333, 0.1702], ["C", 1.0, 0.5, 0.1842], ["C", 0.1667, 0.8333, 0.1842], ["C", 0.0, 0.0, 0.1842], ["C", 0.1667, 0.3333, 0.1842], ["C", 0.3333, 0.6667, 0.1842], ["C", 0.3333, 0.1667, 0.1842], ["C", 0.5, 0.5, 0.1842], ["C", 0.6667, 0.8333, 0.1842], ["C", 0.5, 1.0, 0.1842], ["C", 0.6667, 0.3333, 0.1842], ["C", 0.8333, 0.6667, 0.1842], ["C", 0.8333, 0.1667, 0.1842], ["Si", 1.0, 0.5, 0.2269], ["Si", 0.1667, 0.8333, 0.2269], ["Si", 0.0, 0.0, 0.2269], ["Si", 0.1667, 0.3333, 0.2269], ["Si", 0.3333, 0.6667, 0.2269], ["Si", 0.3333, 0.1667, 0.2269], ["Si", 0.5, 0.5, 0.2269], ["Si", 0.6667, 0.8333, 0.2269], ["Si", 0.5, 1.0, 0.2269], ["Si", 0.6667, 0.3333, 0.2269], ["Si", 0.8333, 0.6667, 0.2269], ["Si", 0.8333, 0.1667, 0.2269], ["C", 0.1667, 0.6667, 0.2411], ["C", 0.3333, 0.0, 0.2411], ["C", 0.1667, 0.1667, 0.2411], ["C", 0.3333, 0.5, 0.2411], ["C", 0.5, 0.8333, 0.2411], ["C", 0.5, 0.3333, 0.2411], ["C", 0.6667, 0.6667, 0.2411], ["C", 0.8333, 0.0, 0.2411], ["C", 0.6667, 0.1667, 0.2411], ["C", 0.8333, 0.5, 0.2411], ["C", 0.0, 0.8333, 0.2411], ["C", 0.0, 0.3333, 0.2411], ["H", 0.1667, 0.6667, 0.2652], ["H", 0.3333, 0.0, 0.2652], ["H", 0.1667, 0.1667, 0.2652], ["H", 0.3333, 0.5, 0.2652], ["H", 0.5, 0.8333, 0.2652], ["H", 0.5, 0.3333, 0.2652], ["H", 0.6667, 0.6667, 0.2652], ["H", 0.8333, 0.0, 0.2652], ["H", 0.6667, 0.1667, 0.2652], ["H", 0.8333, 0.5, 0.2652], ["H", 0.0, 0.8333, 0.2652], ["H", 0.0, 0.3333, 0.2652], ["Al", 0.6755, 0.182, 0.6756], ["Sc", 0.9632, 0.0029, 0.7406], ["Sc", 0.0473, 0.8086, 0.8566], ["O", 0.1467, 0.1782, 0.7629], ["Al", 0.6889, 0.1973, 0.9374], ["O", 0.0789, 0.6329, 0.7633], ["Sc", 0.7495, 0.0675, 0.8769], ["Al", 0.4529, 0.7932, 0.8336], ["Al", 0.5345, 0.3377, 0.8236], ["Sc", 0.1976, 0.555, 0.7439], ["O", 0.0197, 0.0272, 0.9617], ["O", 0.5632, 0.8851, 0.7182], ["O", 0.1362, 0.3256, 0.6558], ["O", 0.3677, 0.6229, 0.7143], ["O", 0.3429, 0.7388, 0.9085], ["O", 0.6091, 0.0431, 0.9099], ["Sc", 0.5977, 0.4219, 0.687], ["O", 0.9672, 0.1919, 0.905], ["O", 0.4934, 0.4699, 0.8108], ["O", 0.5114, 0.0003, 0.9632], ["O", 0.3957, 0.2076, 0.8482], ["O", 0.5749, 0.2242, 0.7025], ["O", 0.3196, 0.1525, 0.6547], ["O", 0.1551, 0.8231, 0.6551], ["Sc", 0.4543, 0.0713, 0.8728], ["O", 0.6558, 0.1437, 0.85], ["Al", 0.9183, 0.7729, 0.7993], ["O", 0.6502, 0.504, 0.9174], ["Sc", 0.0132, 0.2569, 0.7859], ["O", 0.1859, 0.453, 0.7818], ["O", 0.606, 0.8437, 0.8574], ["O", 0.8028, 0.3403, 0.9096], ["O", 0.5622, 0.696, 0.9143], ["Sc", 0.9474, 0.1471, 0.6832], ["Al", 0.6955, 0.0536, 0.7363], ["O", 0.147, 0.4827, 0.9095], ["Al", 0.656, 0.6494, 0.9417], ["O", 0.7065, 0.4117, 0.8432], ["Sc", 0.2216, 0.1111, 0.8004], ["O", 0.467, 0.2164, 0.904], ["O", 0.3369, 0.6822, 0.6551], ["Al", 0.7991, 0.3116, 0.8369], ["O", 0.9886, 0.6743, 0.8197], ["Al", 0.9798, 0.6453, 0.6817], ["O", 0.1336, 0.2405, 0.8188], ["O", 0.8133, 0.1826, 0.9622], ["O", 0.6738, 0.3274, 0.6533], ["Al", 0.9678, 0.3583, 0.8981], ["O", 0.9681, 0.8396, 0.7615], ["O", 0.9405, 0.3126, 0.8587], ["Al", 0.4916, 0.3429, 0.9371], ["Al", 0.1692, 0.5154, 0.9483], ["Al", 0.2282, 0.2779, 0.7279], ["O", 0.4314, 0.9342, 0.8208], ["Al", 0.3475, 0.2667, 0.8833], ["O", 0.8484, 0.0849, 0.7603], ["Sc", 0.4428, 0.1543, 0.7349], ["O", 0.0209, 0.518, 0.9635], ["O", 0.3053, 0.9626, 0.7103], ["O", 0.278, 0.982, 0.7702], ["O", 0.1502, 0.6619, 0.7051], ["O", 0.5171, 0.4986, 0.9646], ["Al", 0.9385, 0.543, 0.7907], ["O", 0.1156, 0.1202, 0.7068], ["Al", 0.2114, 0.7015, 0.8814], ["Sc", 0.8012, 0.6517, 0.7354], ["O", 0.8163, 0.6827, 0.9621], ["O", 0.2986, 0.6428, 0.8529], ["Sc", 0.0633, 0.1878, 0.8628], ["O", 0.8884, 0.3619, 0.801], ["Sc", 0.1887, 0.5102, 0.6796], ["O", 0.5689, 0.0768, 0.7585], ["O", 0.6798, 0.8315, 0.6536], ["O", 0.8189, 0.1702, 0.6519], ["Sc", 0.7901, 0.524, 0.887], ["O", 0.1621, 0.3537, 0.9635], ["O", 0.3341, 0.1998, 0.9614], ["O", 0.0189, 0.6241, 0.8816], ["O", 0.2546, 0.8831, 0.8714], ["O", 0.0115, 0.5187, 0.6563], ["O", 0.4093, 0.3253, 0.7243], ["Sc", 0.3731, 0.5596, 0.8952], ["O", 0.329, 0.6625, 0.9644], ["Sc", 0.1336, 0.183, 0.9326], ["O", 0.4571, 0.6852, 0.8045], ["Sc", 0.1712, 0.998, 0.6793], ["O", 0.4679, 0.21, 0.7936], ["Al", 0.4499, 0.0338, 0.7892], ["O", 0.6497, 0.808, 0.9638], ["O", 0.6289, 0.3029, 0.961], ["Sc", 0.5104, 0.8433, 0.9347], ["O", 0.8343, 0.7305, 0.8707], ["O", 0.9832, 0.9863, 0.6547], ["O", 0.9961, 0.8021, 0.7054], ["O", 0.6252, 0.682, 0.7552], ["O", 0.8803, 0.0088, 0.8555], ["Al", 0.5921, 0.6447, 0.7934], ["Al", 0.5569, 0.7137, 0.7213], ["O", 0.5184, 0.0104, 0.6571], ["Sc", 0.1413, 0.8208, 0.7401], ["O", 0.3509, 0.3699, 0.9169], ["Al", 0.76, 0.8226, 0.851], ["O", 0.1289, 0.3698, 0.7186], ["O", 0.8003, 0.5771, 0.7779], ["O", 0.6687, 0.662, 0.7008], ["O", 0.8388, 0.9462, 0.7047], ["O", 0.816, 0.523, 0.7047], ["O", 0.305, 0.3948, 0.8628], ["O", 0.1665, 0.1204, 0.8898], ["O", 0.7861, 0.1694, 0.7056], ["Al", 0.8032, 0.8089, 0.6762], ["O", 0.7547, 0.7634, 0.8131], ["Sc", 0.3875, 0.8396, 0.6893], ["Sc", 0.3021, 0.4781, 0.8216], ["O", 0.5045, 0.4788, 0.6551], ["O", 0.8492, 0.6813, 0.655], ["O", 0.0605, 0.939, 0.8194]]}, "structure_after_r2scan": {"lattice_angstrom": [[9.228, 5.328, 0.0], [-9.228, 5.328, 0.0], [0.0, 0.0, 44.39]], "sites_fractional": [["Si", 0.0011, 0.5007, 0.6181], ["Si", 0.165, 0.829, 0.6174], ["Si", 0.9977, 0.997, 0.6166], ["Si", 0.1621, 0.3296, 0.6183], ["Si", 0.3361, 0.6686, 0.6175], ["Si", 0.3329, 0.1638, 0.6181], ["Si", 0.5013, 0.4944, 0.619], ["Si", 0.6681, 0.8308, 0.6174], ["Si", 0.5035, 0.9999, 0.6188], ["Si", 0.6676, 0.3316, 0.6163], ["Si", 0.835, 0.6673, 0.6171], ["Si", 0.8315, 0.1658, 0.6149], ["C", 0.1677, 0.665, 0.6033], ["C", 0.3342, 0.9967, 0.6044], ["C", 0.1658, 0.1654, 0.6039], ["C", 0.3331, 0.4979, 0.6052], ["C", 0.5021, 0.8337, 0.6039], ["C", 0.4995, 0.3295, 0.6032], ["C", 0.6664, 0.6634, 0.6035], ["C", 0.8333, 0.999, 0.6025], ["C", 0.6649, 0.1647, 0.6023], ["C", 0.835, 0.5006, 0.6037], ["C", 0.0009, 0.8326, 0.6027], ["C", 0.9996, 0.3342, 0.6032], ["Si", 0.1667, 0.6663, 0.5608], ["Si", 0.3338, 0.9993, 0.5613], ["Si", 0.1665, 0.1667, 0.561], ["Si", 0.3332, 0.4994, 0.5615], ["Si", 0.5003, 0.8336, 0.561], ["Si", 0.4997, 0.3325, 0.5609], ["Si", 0.6665, 0.6657, 0.561], ["Si", 0.8334, 0.9996, 0.5604], ["Si", 0.6654, 0.1657, 0.5603], ["Si", 0.8338, 0.5003, 0.5608], ["Si", 0.0002, 0.8333, 0.5605], ["Si", 0.0003, 0.3341, 0.5606], ["C", 0.1667, 0.5, 0.5466], ["C", 0.3333, 0.8333, 0.5466], ["C", 0.1667, 1.0, 0.5466], ["C", 0.3333, 0.3333, 0.5466], ["C", 0.5, 0.6667, 0.5466], ["C", 0.5, 0.1667, 0.5466], ["C", 0.6667, 0.5, 0.5466], ["C", 0.8333, 0.8333, 0.5466], ["C", 0.6667, 1.0, 0.5466], ["C", 0.8333, 0.3333, 0.5466], ["C", 0.0, 0.6667, 0.5466], ["C", 0.0, 0.1667, 0.5466], ["Si", 0.1667, 0.5, 0.5039], ["Si", 0.3333, 0.8333, 0.5039], ["Si", 0.1667, 1.0, 0.5039], ["Si", 0.3333, 0.3333, 0.5039], ["Si", 0.5, 0.6667, 0.5039], ["Si", 0.5, 0.1667, 0.5039], ["Si", 0.6667, 0.5, 0.5039], ["Si", 0.8333, 0.8333, 0.5039], ["Si", 0.6667, 1.0, 0.5039], ["Si", 0.8333, 0.3333, 0.5039], ["Si", 0.0, 0.6667, 0.5039], ["Si", 0.0, 0.1667, 0.5039], ["C", 0.1667, 0.6667, 0.4897], ["C", 0.3333, 0.0, 0.4897], ["C", 0.1667, 0.1667, 0.4897], ["C", 0.3333, 0.5, 0.4897], ["C", 0.5, 0.8333, 0.4897], ["C", 0.5, 0.3333, 0.4897], ["C", 0.6667, 0.6667, 0.4897], ["C", 0.8333, 0.0, 0.4897], ["C", 0.6667, 0.1667, 0.4897], ["C", 0.8333, 0.5, 0.4897], ["C", 0.0, 0.8333, 0.4897], ["C", 0.0, 0.3333, 0.4897], ["Si", 0.1667, 0.6667, 0.4472], ["Si", 0.3333, 0.0, 0.4472], ["Si", 0.1667, 0.1667, 0.4472], ["Si", 0.3333, 0.5, 0.4472], ["Si", 0.5, 0.8333, 0.4472], ["Si", 0.5, 0.3333, 0.4472], ["Si", 0.6667, 0.6667, 0.4472], ["Si", 0.8333, 0.0, 0.4472], ["Si", 0.6667, 0.1667, 0.4472], ["Si", 0.8333, 0.5, 0.4472], ["Si", 0.0, 0.8333, 0.4472], ["Si", 0.0, 0.3333, 0.4472], ["C", 1.0, 0.5, 0.4331], ["C", 0.1667, 0.8333, 0.4331], ["C", 0.0, 0.0, 0.4331], ["C", 0.1667, 0.3333, 0.4331], ["C", 0.3333, 0.6667, 0.4331], ["C", 0.3333, 0.1667, 0.4331], ["C", 0.5, 0.5, 0.4331], ["C", 0.6667, 0.8333, 0.4331], ["C", 0.5, 1.0, 0.4331], ["C", 0.6667, 0.3333, 0.4331], ["C", 0.8333, 0.6667, 0.4331], ["C", 0.8333, 0.1667, 0.4331], ["Si", 1.0, 0.5, 0.3905], ["Si", 0.1667, 0.8333, 0.3905], ["Si", 0.0, 0.0, 0.3905], ["Si", 0.1667, 0.3333, 0.3905], ["Si", 0.3333, 0.6667, 0.3905], ["Si", 0.3333, 0.1667, 0.3905], ["Si", 0.5, 0.5, 0.3905], ["Si", 0.6667, 0.8333, 0.3905], ["Si", 0.5, 1.0, 0.3905], ["Si", 0.6667, 0.3333, 0.3905], ["Si", 0.8333, 0.6667, 0.3905], ["Si", 0.8333, 0.1667, 0.3905], ["C", 0.1667, 0.6667, 0.3763], ["C", 0.3333, 0.0, 0.3763], ["C", 0.1667, 0.1667, 0.3763], ["C", 0.3333, 0.5, 0.3763], ["C", 0.5, 0.8333, 0.3763], ["C", 0.5, 0.3333, 0.3763], ["C", 0.6667, 0.6667, 0.3763], ["C", 0.8333, 0.0, 0.3763], ["C", 0.6667, 0.1667, 0.3763], ["C", 0.8333, 0.5, 0.3763], ["C", 0.0, 0.8333, 0.3763], ["C", 0.0, 0.3333, 0.3763], ["H", 0.1667, 0.6667, 0.3522], ["H", 0.3333, 0.0, 0.3522], ["H", 0.1667, 0.1667, 0.3522], ["H", 0.3333, 0.5, 0.3522], ["H", 0.5, 0.8333, 0.3522], ["H", 0.5, 0.3333, 0.3522], ["H", 0.6667, 0.6667, 0.3522], ["H", 0.8333, 0.0, 0.3522], ["H", 0.6667, 0.1667, 0.3522], ["H", 0.8333, 0.5, 0.3522], ["H", 0.0, 0.8333, 0.3522], ["H", 0.0, 0.3333, 0.3522], ["Si", 0.9976, 0.5006, 0.9994], ["Si", 0.1661, 0.8344, 0.007], ["Si", 0.002, 0.0058, 0.9979], ["Si", 0.1648, 0.3356, 0.0007], ["Si", 0.3368, 0.6683, 0.0014], ["Si", 0.332, 0.1741, 0.9981], ["Si", 0.5027, 0.5002, 0.0012], ["Si", 0.6667, 0.8308, 0.0], ["Si", 0.5043, 0.0019, 0.9991], ["Si", 0.6601, 0.3283, 0.9986], ["Si", 0.8293, 0.6678, 0.998], ["Si", 0.8297, 0.169, 0.9982], ["C", 0.1669, 0.6675, 0.0147], ["C", 0.3344, 0.0038, 0.012], ["C", 0.1663, 0.1693, 0.0139], ["C", 0.3342, 0.5006, 0.0145], ["C", 0.5009, 0.835, 0.0142], ["C", 0.4989, 0.3323, 0.0145], ["C", 0.667, 0.6671, 0.0153], ["C", 0.8334, 0.0017, 0.0125], ["C", 0.6652, 0.1676, 0.0144], ["C", 0.8299, 0.4995, 0.0119], ["C", 0.9987, 0.8348, 0.0129], ["C", 0.9976, 0.3342, 0.014], ["Si", 0.1665, 0.6662, 0.0576], ["Si", 0.3342, 0.0015, 0.0567], ["Si", 0.1666, 0.1676, 0.0563], ["Si", 0.3339, 0.4999, 0.0568], ["Si", 0.5009, 0.8338, 0.0566], ["Si", 0.4998, 0.333, 0.0566], ["Si", 0.6667, 0.6664, 0.0569], ["Si", 0.8336, 0.0009, 0.0557], ["Si", 0.6668, 0.1669, 0.0564], ["Si", 0.8317, 0.4989, 0.0556], ["Si", 0.9988, 0.8334, 0.0568], ["Si", 0.9986, 0.3326, 0.0563], ["C", 0.1667, 0.5, 0.0708], ["C", 0.3333, 0.8333, 0.0708], ["C", 0.1667, 1.0, 0.0708], ["C", 0.3333, 0.3333, 0.0708], ["C", 0.5, 0.6667, 0.0708], ["C", 0.5, 0.1667, 0.0708], ["C", 0.6667, 0.5, 0.0708], ["C", 0.8333, 0.8333, 0.0708], ["C", 0.6667, 1.0, 0.0708], ["C", 0.8333, 0.3333, 0.0708], ["C", 0.0, 0.6667, 0.0708], ["C", 0.0, 0.1667, 0.0708], ["Si", 0.1667, 0.5, 0.1134], ["Si", 0.3333, 0.8333, 0.1134], ["Si", 0.1667, 1.0, 0.1134], ["Si", 0.3333, 0.3333, 0.1134], ["Si", 0.5, 0.6667, 0.1134], ["Si", 0.5, 0.1667, 0.1134], ["Si", 0.6667, 0.5, 0.1134], ["Si", 0.8333, 0.8333, 0.1134], ["Si", 0.6667, 1.0, 0.1134], ["Si", 0.8333, 0.3333, 0.1134], ["Si", 0.0, 0.6667, 0.1134], ["Si", 0.0, 0.1667, 0.1134], ["C", 0.1667, 0.6667, 0.1277], ["C", 0.3333, 0.0, 0.1277], ["C", 0.1667, 0.1667, 0.1277], ["C", 0.3333, 0.5, 0.1277], ["C", 0.5, 0.8333, 0.1277], ["C", 0.5, 0.3333, 0.1277], ["C", 0.6667, 0.6667, 0.1277], ["C", 0.8333, 0.0, 0.1277], ["C", 0.6667, 0.1667, 0.1277], ["C", 0.8333, 0.5, 0.1277], ["C", 0.0, 0.8333, 0.1277], ["C", 0.0, 0.3333, 0.1277], ["Si", 0.1667, 0.6667, 0.1702], ["Si", 0.3333, 0.0, 0.1702], ["Si", 0.1667, 0.1667, 0.1702], ["Si", 0.3333, 0.5, 0.1702], ["Si", 0.5, 0.8333, 0.1702], ["Si", 0.5, 0.3333, 0.1702], ["Si", 0.6667, 0.6667, 0.1702], ["Si", 0.8333, 0.0, 0.1702], ["Si", 0.6667, 0.1667, 0.1702], ["Si", 0.8333, 0.5, 0.1702], ["Si", 0.0, 0.8333, 0.1702], ["Si", 0.0, 0.3333, 0.1702], ["C", 1.0, 0.5, 0.1842], ["C", 0.1667, 0.8333, 0.1842], ["C", 0.0, 0.0, 0.1842], ["C", 0.1667, 0.3333, 0.1842], ["C", 0.3333, 0.6667, 0.1842], ["C", 0.3333, 0.1667, 0.1842], ["C", 0.5, 0.5, 0.1842], ["C", 0.6667, 0.8333, 0.1842], ["C", 0.5, 1.0, 0.1842], ["C", 0.6667, 0.3333, 0.1842], ["C", 0.8333, 0.6667, 0.1842], ["C", 0.8333, 0.1667, 0.1842], ["Si", 1.0, 0.5, 0.2269], ["Si", 0.1667, 0.8333, 0.2269], ["Si", 0.0, 0.0, 0.2269], ["Si", 0.1667, 0.3333, 0.2269], ["Si", 0.3333, 0.6667, 0.2269], ["Si", 0.3333, 0.1667, 0.2269], ["Si", 0.5, 0.5, 0.2269], ["Si", 0.6667, 0.8333, 0.2269], ["Si", 0.5, 1.0, 0.2269], ["Si", 0.6667, 0.3333, 0.2269], ["Si", 0.8333, 0.6667, 0.2269], ["Si", 0.8333, 0.1667, 0.2269], ["C", 0.1667, 0.6667, 0.2411], ["C", 0.3333, 0.0, 0.2411], ["C", 0.1667, 0.1667, 0.2411], ["C", 0.3333, 0.5, 0.2411], ["C", 0.5, 0.8333, 0.2411], ["C", 0.5, 0.3333, 0.2411], ["C", 0.6667, 0.6667, 0.2411], ["C", 0.8333, 0.0, 0.2411], ["C", 0.6667, 0.1667, 0.2411], ["C", 0.8333, 0.5, 0.2411], ["C", 0.0, 0.8333, 0.2411], ["C", 0.0, 0.3333, 0.2411], ["H", 0.1667, 0.6667, 0.2652], ["H", 0.3333, 0.0, 0.2652], ["H", 0.1667, 0.1667, 0.2652], ["H", 0.3333, 0.5, 0.2652], ["H", 0.5, 0.8333, 0.2652], ["H", 0.5, 0.3333, 0.2652], ["H", 0.6667, 0.6667, 0.2652], ["H", 0.8333, 0.0, 0.2652], ["H", 0.6667, 0.1667, 0.2652], ["H", 0.8333, 0.5, 0.2652], ["H", 0.0, 0.8333, 0.2652], ["H", 0.0, 0.3333, 0.2652], ["Al", 0.6817, 0.1796, 0.6752], ["Sc", 0.9697, 0.998, 0.7405], ["Sc", 0.0556, 0.8032, 0.8564], ["O", 0.154, 0.1723, 0.7627], ["Al", 0.6829, 0.1856, 0.9384], ["O", 0.0851, 0.625, 0.763], ["Sc", 0.7558, 0.0566, 0.877], ["Al", 0.462, 0.7855, 0.8331], ["Al", 0.5439, 0.3311, 0.825], ["Sc", 0.2095, 0.5526, 0.7444], ["O", 0.0208, 0.0216, 0.9619], ["O", 0.5741, 0.886, 0.719], ["O", 0.1374, 0.3237, 0.6556], ["O", 0.3777, 0.6288, 0.7142], ["O", 0.3443, 0.7291, 0.9085], ["O", 0.6102, 0.0337, 0.9093], ["Sc", 0.6012, 0.418, 0.6864], ["O", 0.9704, 0.1789, 0.9057], ["O", 0.5042, 0.463, 0.8115], ["O", 0.5186, 0.0045, 0.9626], ["O", 0.4102, 0.2048, 0.8505], ["O", 0.5822, 0.2212, 0.7022], ["O", 0.3207, 0.1494, 0.6545], ["O", 0.1504, 0.8171, 0.6547], ["Sc", 0.4655, 0.0672, 0.8747], ["O", 0.6626, 0.1356, 0.8504], ["Al", 0.9277, 0.766, 0.7989], ["O", 0.6555, 0.5013, 0.9175], ["Sc", 0.0226, 0.2515, 0.7865], ["O", 0.1954, 0.4463, 0.782], ["O", 0.6153, 0.837, 0.8569], ["O", 0.8041, 0.3297, 0.91], ["O", 0.5652, 0.6916, 0.9143], ["Sc", 0.951, 0.1408, 0.6824], ["Al", 0.7056, 0.0555, 0.7365], ["O", 0.1486, 0.4704, 0.9099], ["Al", 0.6598, 0.6465, 0.9419], ["O", 0.717, 0.4055, 0.8441], ["Sc", 0.2294, 0.1041, 0.7997], ["O", 0.475, 0.2107, 0.9062], ["O", 0.337, 0.6785, 0.6549], ["Al", 0.8073, 0.3042, 0.8377], ["O", 0.9988, 0.6685, 0.8194], ["Al", 0.9853, 0.6452, 0.6807], ["O", 0.143, 0.2336, 0.8191], ["O", 0.8151, 0.1794, 0.9621], ["O", 0.6764, 0.3243, 0.653], ["Al", 0.9689, 0.3434, 0.8996], ["O", 0.9767, 0.8349, 0.7613], ["O", 0.9456, 0.3017, 0.8598], ["Al", 0.498, 0.3406, 0.9382], ["Al", 0.1705, 0.5119, 0.9483], ["Al", 0.2341, 0.2727, 0.7278], ["O", 0.4416, 0.9236, 0.8188], ["Al", 0.3566, 0.261, 0.8846], ["O", 0.8582, 0.0842, 0.7599], ["Sc", 0.4483, 0.1485, 0.7342], ["O", 0.0233, 0.5165, 0.9634], ["O", 0.3124, 0.9579, 0.7094], ["O", 0.2887, 0.9786, 0.7691], ["O", 0.1566, 0.6585, 0.7049], ["O", 0.5207, 0.4969, 0.9647], ["Al", 0.9466, 0.5357, 0.7908], ["O", 0.12, 0.1169, 0.7065], ["Al", 0.2196, 0.6971, 0.8805], ["Sc", 0.808, 0.646, 0.7352], ["O", 0.8199, 0.682, 0.9622], ["O", 0.3074, 0.6367, 0.8527], ["Sc", 0.0723, 0.1816, 0.8635], ["O", 0.8978, 0.3553, 0.8018], ["Sc", 0.1896, 0.5079, 0.6797], ["O", 0.5799, 0.0809, 0.7582], ["O", 0.6798, 0.8298, 0.6535], ["O", 0.8219, 0.1673, 0.6516], ["Sc", 0.7992, 0.519, 0.888], ["O", 0.1642, 0.3508, 0.9635], ["O", 0.3357, 0.197, 0.9617], ["O", 0.028, 0.6204, 0.8812], ["O", 0.2654, 0.8789, 0.8707], ["O", 0.0131, 0.5164, 0.6558], ["O", 0.4147, 0.3198, 0.7238], ["Sc", 0.3758, 0.5514, 0.8956], ["O", 0.3293, 0.6608, 0.9643], ["Sc", 0.1406, 0.1782, 0.9336], ["O", 0.4656, 0.675, 0.8044], ["Sc", 0.1744, 0.9937, 0.679], ["O", 0.4719, 0.2019, 0.7954], ["Al", 0.4596, 0.0305, 0.7889], ["O", 0.6516, 0.8058, 0.9637], ["O", 0.6314, 0.3015, 0.9614], ["Sc", 0.5104, 0.8358, 0.9351], ["O", 0.8424, 0.7238, 0.8705], ["O", 0.9863, 0.9855, 0.6543], ["O", 0.0039, 0.7978, 0.7057], ["O", 0.6326, 0.6759, 0.7554], ["O", 0.89, 0.002, 0.8553], ["Al", 0.6021, 0.6363, 0.7936], ["Al", 0.5658, 0.7135, 0.7221], ["O", 0.5221, 0.0077, 0.6569], ["Sc", 0.1489, 0.8141, 0.7395], ["O", 0.358, 0.3658, 0.9174], ["Al", 0.7697, 0.8164, 0.8506], ["O", 0.1413, 0.3706, 0.7188], ["O", 0.8101, 0.5718, 0.7777], ["O", 0.6722, 0.6579, 0.7008], ["O", 0.8448, 0.9398, 0.7045], ["O", 0.8217, 0.5211, 0.7038], ["O", 0.3137, 0.3877, 0.8633], ["O", 0.1757, 0.1156, 0.8908], ["O", 0.7939, 0.1671, 0.7052], ["Al", 0.8004, 0.8028, 0.6757], ["O", 0.765, 0.7574, 0.8128], ["Sc", 0.3979, 0.8358, 0.6895], ["Sc", 0.3121, 0.4703, 0.8218], ["O", 0.5077, 0.4773, 0.6549], ["O", 0.8499, 0.6802, 0.6547], ["O", 0.0698, 0.9324, 0.819]]}, "definitions": "The barrier for holes is the channel's valence edge less the insulator's, and that for electrons is the insulator's conduction edge less the channel's. By our own rule, the glass's valence edge passes over one filled level for every 20 anions, which in oxides usually puts it 0.2 to 0.7 eV under the highest, and with nitrogen can put it further. Its conduction edge passes over up to as many empty levels that are spread over fewer than ten atoms.", "notes_on_the_results": {"known_limit": "Against 12 measured cases on GaN and SiC, ten of this method's conduction edges were within about 0.8 eV, as often high as low. MgO's was about 3 eV too low, and that of an oxide of Al and Ti 1.5 eV too high. So a change in the barrier for electrons between insulators was no better than predicting none. "}, "run_times": ["r²SCAN and HSE06 on the channel's crystal (8 atoms): 8 s on 16 vCPUs (Intel Xeon).", "melt, quench and vibrations of the glass with PET-MAD, 6 runs (115 atoms): 2,733 to 3,621 s each on 4 vCPUs (AMD EPYC).", "r²SCAN relaxation of the glass in the DFT code, 6 runs (115 atoms): 91 to 997 s each on 16 vCPUs (AMD EPYC, Intel Xeon).", "levels of the glass in the DFT code, once with HSE06 and twice with dielectric-dependent PBE0, 6 runs (115 atoms): 231 to 349 s each on 16 vCPUs (AMD EPYC, Intel Xeon).", "melt and quench of the insulator on the channel with PET-MAD, 10 runs (285 atoms): 828 to 1,966 s each on 16 vCPUs (AMD EPYC, Intel Xeon).", "r²SCAN relaxation of the stack in the DFT code, 10 runs (381 atoms): 165 to 398 s each on 16 vCPUs (AMD EPYC)."]}